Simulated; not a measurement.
{"formula": "Sr2Au4ZnSi3", "space_group": "P-4m2", "property": "orbital make-up of the electronic states", "method": {"name": "r²SCAN, with Löwdin's projections of the states", "program": "our DFT code", "known_error": "In our tests on 61 crystals, our DFT code and VASP agreed within 0.05 eV on a centre and 1 point on a share nine times in ten, but another choice of orbitals often changes a share by 10 to 60% of itself, and typically moves a centre by 0.1 eV, or by 0.3 for an early metal's d and 0.7 for a metal's p."}, "notes": ["Our DFT code projects the states on free atoms' orbitals, made orthogonal by Löwdin's method, and our own script averages over energy, so counts and shares are approximate.", "A shell's centre is the mean energy of the middle 80% of its filled states, over all its element's atoms, and its marks are the means around their 10% and 90% points. Its count includes its share of the bonds, so a formally empty shell has one too.", "In our tests against measurement (in arXiv:1505.05245 and arXiv:2007.11150), r²SCAN put the d states of Zn and Cd 1.6 to 3.2 eV too high.", "Energies are from the Fermi level, and states are counted down to −12 eV, or −17 for Zn 3d and Si 3p. A shell may have gaps between its marks, so its centre is a mean and needn't be a level. Weight in a distant band can pull a mark far out, and the centre too.", "Densities of states are of both spins, and are converged to about 5%, except beside narrow peaks and in dips. Those at the Fermi level are averaged over about 0.1 eV, so beside a steep edge they take in its tail.", "The rest of the states lies in shells that aren't named, such as most elements' outer s, or in no orbital, as between the atoms. Most metals' empty p shells aren't projected on, so their neighbours' counts and shares take in part of that weight.", "The empty d shell of Sr is projected on for the shares, and not for the counts.", "The d shell of Sr is wide enough to take in part of the neighbours' states, so its weight at the Fermi level can be too high.", "These states are calculated without spin–orbit coupling, which would split Au 5d."], "values": {"filled_shells": {"Au 5d": {"electrons_per_atom": 9.6, "centre_eV": -5.41, "lower_mark_eV": -6.8, "upper_mark_eV": -3.8}, "Zn 3d": {"electrons_per_atom": 10.0, "centre_eV": -7.74, "lower_mark_eV": -7.9, "upper_mark_eV": -6.6}, "Si 3p": {"electrons_per_atom": 3.4, "centre_eV": -3.31, "lower_mark_eV": -6.7, "upper_mark_eV": -0.5}}, "states_at_the_fermi_level_per_eV_per_atom": 0.4, "mean_states_per_eV_per_atom_in_ranges_from_the_fermi_level": {"−1.5 to 0 eV": 0.4, "−0.3 to 0 eV": 0.4, "0 to 0.3 eV": 0.36, "0 to 1.5 eV": 0.32}, "shares_at_the_fermi_level_percent": {"Si 3p": 36, "Sr 4d": 27, "Au 5d": 12, "the rest": 25}, "states_at_the_fermi_level_per_eV_per_atom_of_its_element": {"Sr 4d": 0.54, "Au 5d": 0.12, "Zn 3d": 0.008, "Si 3p": 0.48}}, "structure": {"cell": {"a": 4.418, "c": 10.304}, "sites": [["Sr", "2g", 0, 0.5, 0.2489], ["Au", "1a", 0, 0, 0], ["Au", "1b", 0.5, 0.5, 0], ["Au", "2g", 0, 0.5, 0.629], ["Zn", "1c", 0.5, 0.5, 0.5], ["Si", "1d", 0, 0, 0.5], ["Si", "2g", 0, 0.5, 0.8702]], "relaxed_in": "r²SCAN", "starting_structure": "a calculated one from the Alexandria database"}, "ground_state": {"method": "r²SCAN", "program": "our DFT code", "energy_above_hull_meV_per_atom": 6, "magnetic_order": "none"}, "notes_on_the_results": {"notes": ["Within 1.5 eV of the Fermi level the density of states, per eV and atom and averaged over about 0.1 eV, is highest (0.48) at −0.90 eV. Within 1.5 eV of the Fermi level it is lowest (0.25) at +1.40 eV."]}, "run_times": {"this_property": ["Our DFT code, r²SCAN single point with density of states, 2 runs (10 atoms, 256 k-points, 1,575-point k-mesh for the density of states): 30 to 31 s each on 16 vCPUs (AMD EPYC).", "Of these, the runs added for the analysis of the shells (methods run: r²SCAN) used 8.0 vCPU-minutes.", "Of these, the runs added for the analysis of the Fermi level (methods run: r²SCAN) used 8.3 vCPU-minutes.", "A calculation may also rest on runs that weren't added for it."]}}